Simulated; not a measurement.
{"formula": "MgNiSiO4", "space_group": "Pnma", "property": "magnetic ground state among collinear orders", "method": {"name": "r²SCAN+U (U = 2.4 eV on Ni)", "program": "dft", "known_error": "On oxides and halides with a U in our tests, it told rightly whether a magnet has a net moment or is an antiferromagnet in 158 of 184, missed measured ordered moments by 0.3 μB on average, and gave an order to 10 of 11 that really have none. Its competing phases and elements may have used any of our builds. Put on one zero, their energies agreed within 0.13 meV per atom in nine of ten, but about one magnetic run in fifty ended in another state."}, "notes": ["The moments are spins alone, and a site's is that within a sphere whose radius is about 0.4 of its atom's shortest bond.", "A label such as O1 counts that element's sites, in the structure's order.", "In our tests on oxides of divalent Mn or Ni, the gap in r²SCAN with a U was mostly too narrow, by up to 1.8 eV."], "caution": "Some of these results are doubtful; see the notes after them.", "structure": {"cell": {"a": 10.073, "b": 5.961, "c": 4.755}, "sites": [["Mg", "4a", 0, 0, 0], ["Ni", "4c", 0.2262, 0.25, 0.4954], ["Si", "4c", 0.405, 0.25, 0.9288], ["O", "4c", 0.0538, 0.25, 0.7208], ["O", "4c", 0.4092, 0.25, 0.2681], ["O", "8d", 0.1639, 0.5313, 0.2768]], "relaxed_in": "r²SCAN+U (U = 2.4 eV on Ni)", "starting_structure": "a calculated one from the Materials Project"}, "values": {"magnetic_order": "antiferromagnetic", "kind_of_order_is_decided_in_this_method": true, "net_moment_μB_per_formula_unit": 0.0, "site_moments_μB": {"Ni": [1.72, -1.72], "O1": [0.03, -0.03]}, "list_of_orders": [{"order": "the ground state's order (spins opposed in all of the Ni–Ni pairs at 3.84 Å, none at 4.75 Å and all at 5.45 Å)", "energy_meV_per_magnetic_atom": -9.4}, {"order": "spins opposed in all of the Ni–Ni pairs at 3.84 Å, none at 4.75 Å and none at 5.45 Å", "energy_meV_per_magnetic_atom": -6.4}, {"order": "spins opposed in half of the Ni–Ni pairs at 3.84 Å, none at 4.75 Å and half at 5.45 Å", "energy_meV_per_magnetic_atom": -6.2}, {"order": "spins opposed in half of the Ni–Ni pairs at 3.84 Å, all at 4.75 Å and half at 5.45 Å", "energy_meV_per_magnetic_atom": -6.1}, {"order": "parallel spins", "energy_meV_per_magnetic_atom": 0}]}, "ground_state": {"method": "r²SCAN+U", "program": "dft", "energy_above_hull_meV_per_atom": 29}, "notes_on_the_results": {"notes": ["By their coarse meshes of k-points, the list's energies can be several meV off.", "The crystal lies 29 meV per atom above another structure of this formula, one from OQMD in space group Pnma too but with its atoms arranged differently.", "Spins are opposed in all of the Ni–Ni pairs at 3.84 Å and in none at 4.76 Å. The spins form alternating (010) layers, 3.0 Å apart.", "This is the lowest state found from 14 collinear starts. The list's distances and energies, per Ni, are from rougher runs with fewer k-points, on the structure relaxed from parallel spins. With the two compared states relaxed and with the full k-points, this state lies 9.5 meV per Ni below parallel spins. The list leaves out further states, from −5.5 up."]}}